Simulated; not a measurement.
{"formula": "Y2CoRh", "space_group": "P4/mmm", "property": "plasma frequency and Fermi velocity", "method": {"name": "r²SCAN", "program": "The DFT code and BoltzTraP2 26.3.1", "known_error": "In our tests on 28 metals, its plasma frequencies missed the measured ones by 13% in the median and were mostly too high, most of all in the magnets Fe and FeSn, at 1.7 and 2.6 times the measured."}, "notes": ["BoltzTraP2 interpolated the bands from 2090 irreducible k-points. The sums over the Fermi surface are at 300 K, without spin–orbit coupling. The plasma frequency is Drude's, unscreened. All electrons are taken to have one mean free path λ, which isn't calculated. Correlations that make electrons heavier are left out.", "These are the figures of the magnetic order that is given, and can change much with that order.", "The remaining notes are on the crystal's structure and ground state.", "r²SCAN puts the magnetic metals Cr, Fe and Co too low in energy beside many of their compounds, so one that has been made can seem unstable, most of all where that element is among its competing phases.", "r²SCAN can give a metal moments that are too large, or that the real one lacks, and can choose the wrong order."], "values": {"plasma_frequency_eV": 1.9, "rms_fermi_velocity_1e5_m_per_s": 4.0, "resistivity_times_mean_free_path_1e-16_ohm_m2": 60.6, "lowest_plasma_frequency_eV": 1.55, "highest_plasma_frequency_eV": 2.44, "resistivity_times_mean_free_path_along_best_axis_1e-16_ohm_m2": 39.0, "resistivity_times_mean_free_path_along_worst_axis_1e-16_ohm_m2": 83.6}, "structure": {"cell": {"a": 4.826, "c": 3.393}, "sites": [["Y", "2e", 0, 0.5, 0.5], ["Co", "1a", 0, 0, 0], ["Rh", "1c", 0.5, 0.5, 0]], "relaxed_in": "r²SCAN", "starting_structure": "a calculated one from the Alexandria database"}, "ground_state": {"method": "r²SCAN", "program": "dft", "energy_above_hull_meV_per_atom": 37, "magnetic_order": "antiferromagnetic"}, "notes_on_the_results": {"notes": ["The plasma frequency is 1.55 eV in the ab plane and 2.44 along c, with a root mean square of 1.90. On their own k-mesh, these sums have 0.17 states per eV and atom at the Fermi level.", "The resistivity times λ is 83.6 × 10⁻¹⁶ Ω m² in the ab plane and 39.0 along c, with a harmonic mean of 60.6."]}, "run_times": {"this_property": ["r²SCAN single point with band energies, 12 runs (8 atoms, 500 k-points, spin-polarised): from 14 s (bands at 140 k-points) to 65 s (bands at 697 k-points) on 16 vCPUs, summing to 6.0 min.", "BoltzTraP2, band interpolation and Boltzmann transport, 5 runs (8 atoms): from 11 s (14 bands, 60 irreducible k-points) to 55 s (16 bands, 2,090 irreducible k-points) on 4 vCPUs (AMD EPYC), summing to 1.8 min.", "Together these used 1.7 vCPU-hours."]}}